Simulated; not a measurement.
{"material": "amorphous SiO₂/largely crystalline HfO₂ with an oxide layer of 50% Ba and 50% Li", "family": "dipole layers between amorphous silica and largely crystalline hafnia", "design": {"dopant": "Li", "codopant": "Ba", "share": 50}, "added_cations_1e14_per_cm2": {"Ba": 3.63, "Li": 3.63}, "method": "Learned potentials made this structure. NEP89 quenched the two films, and PET-MAD relaxed them, and then, with every mass set to 25 u, melted the middle of the stack at 5000 K, held it at 3200 K for 4.5 ps, cooled it to 1400 K in 9 ps and then to 100 K, and relaxed it. r²SCAN at 500 eV (PAW, Γ point, dipole correction) then relaxed it for up to 12 steps, towards 0.12 eV/Å. Atoms tagged 0 stayed where the potentials put them, and those tagged 2 moved as one body. The undoped stacks' and crystalline oxides' values were calculated beforehand in the DFT code, with the same PAW files. A threshold shift is the vacuum step of a blank, which is the same stack with a layer of HfO₂, less this stack's.", "check_against_measurements": "This method missed its check: for six elements, differences between mean shifts were 0.32 V off, where 0.25 was allowed and predicting no change gives 0.44. That supports a large change's direction, and not its size. The other quantities are unchecked. No measured shift was compared for Ba. No measured shift was compared for Li.", "limits": "There is no silicon channel, gate metal or fixed charge, and the layer was put at the interface by hand. The potentials have no explicit long-range electrostatics. PET-MAD's energies favour large dipoles more than r²SCAN's do, so it probably exaggerates differences between layers. The slab's free faces can set its gap. The melt's height is fixed by an assumed volume for each oxide, which the added thickness mostly repeats.", "note": "This is one small glass. Its step scatters from glass to glass by 0.6 to 1.2 V, depending on the layer, so only the mean of many is a prediction. A state's shares are as the DFT code divides it among the atoms, and another division would give other shares.", "zero_of_the_shifts": "The blank only adds HfO₂ to HfO₂, which should shift nothing, yet its vacuum step lies 0.26 ± 0.05 V from that of the stack with no layer, for an unknown cause. So the zero of these shifts is unsure by about that much, and those from the blank were mostly more negative than the measured ones.", "threshold_shift_of_all_cells_V": {"mean": -1.158, "standard_error": 0.077, "cells": 126, "mean_from_the_stack_with_no_layer": -0.893}, "r2SCAN": {"vacuum_step_hafnia_less_silica_eV": -0.809, "slab_gap_eV": 4.243, "highest_filled_state_shares": {"Si": 0.0, "O": 0.93, "Hf": 0.04, "Li": 0.0, "Ba": 0.03}, "lowest_empty_state_shares": {"Si": 0.0, "O": 0.4, "Hf": 0.6, "Li": 0.0, "Ba": 0.0}, "threshold_shift_V": -0.807, "largest_force_left_eV_per_angstrom": 0.069, "dopants": {"Ba": {"effective_coordination_number": 6.43, "oxygen_bond_angstrom": 2.774, "share_of_its_oxygens_on_Si": 0.35, "share_of_its_oxygens_on_Hf": 0.77}, "Li": {"effective_coordination_number": 3.11, "oxygen_bond_angstrom": 1.935, "share_of_its_oxygens_on_Si": 0.8, "share_of_its_oxygens_on_Hf": 0.5}}, "Si_O_Si_bridges": 43, "oxygens_on_one_Si": 10, "O_O_bonds": 0}, "structure_from_the_learned_potentials": {"cell_angstrom": [10.5, 10.5, 28.0], "elements": "Si O Si O O O O O O Si O O O O Si Si O Si O Si O O O O Si O Si Si O O Si O O Si Si Si O O O Si O Si O O O Si Si Si Si O O O O O O O O O O O Si Si O O Si O O Si O O O O Hf O O O O O O O O O O O Hf Hf Hf O Hf O O O O O Hf Hf O O Hf O Hf O O O Hf O O O O Hf Hf O O Hf O O O O Hf Hf O O Hf Hf O O Hf O O Hf O O O Hf Hf O O O Hf O Hf O Hf O Li Li O O O Ba Li Ba Ba Li O O Ba O", "tags": "11101010110010101110000110000110000010011010110111100110111000100001110011112122211211121222111221212222121122212221211121121112211112211221222211111111111111", "positions_angstrom": [[5.348, 10.444, 10.792], [0.026, 0.736, 10.012], [1.324, 6.564, 13.089], [9.895, 1.526, 5.933], [8.756, 1.743, 11.525], [2.95, 8.216, 5.211], [0.888, 4.963, 12.97], [3.954, 6.67, 8.636], [6.293, 1.212, 10.363], [9.929, 0.612, 11.521], [7.539, 0.433, 5.165], [5.524, 9.154, 5.136], [1.298, 7.267, 11.617], [8.316, 4.594, 7.577], [7.749, 9.185, 11.209], [4.426, 3.384, 8.459], [3.289, 2.742, 12.572], [7.224, 4.479, 8.785], [1.959, 2.341, 10.291], [0.412, 2.685, 6.476], [1.203, 8.597, 7.122], [1.874, 0.763, 8.1], [1.94, 2.366, 6.06], [7.103, 5.787, 9.743], [7.421, 6.056, 11.323], [10.326, 4.081, 5.911], [7.068, 9.426, 5.606], [8.041, 10.284, 8.206], [0.317, 2.795, 8.105], [5.036, 9.167, 9.808], [0.403, 4.086, 14.337], [9.375, 7.399, 7.156], [2.1, 6.208, 6.705], [9.219, 7.242, 5.539], [4.06, 9.236, 5.866], [2.875, 1.327, 6.91], [0.43, 0.689, 12.753], [3.12, 4.274, 8.13], [8.546, 5.795, 5.214], [7.28, 2.311, 11.062], [6.36, 9.743, 11.905], [1.636, 7.568, 5.932], [7.794, 7.62, 11.35], [5.764, 4.244, 8.106], [7.623, 3.31, 9.834], [3.43, 2.243, 11.077], [8.265, 1.59, 6.042], [3.99, 8.313, 8.883], [1.368, 7.49, 10.057], [4.415, 3.063, 10.055], [7.791, 9.773, 9.7], [0.289, 7.352, 5.006], [3.415, 0.221, 5.867], [8.644, 5.157, 11.885], [2.564, 8.52, 9.649], [9.588, 9.929, 7.87], [6.34, 5.734, 12.505], [3.942, 0.65, 11.17], [9.095, 9.742, 11.917], [7.849, 1.303, 7.62], [10.303, 8.498, 7.92], [2.657, 5.803, 8.18], [1.536, 6.042, 9.319], [7.112, 9.356, 7.238], [8.732, 4.411, 6.033], [4.313, 8.902, 7.417], [8.168, 8.371, 5.005], [1.017, 1.682, 9.134], [2.769, 6.558, 13.713], [10.49, 8.108, 9.478], [4.19, 2.051, 7.556], [7.878, 3.098, 5.54], [0.432, 10.344, 17.208], [0.025, 9.338, 15.573], [7.568, 8.342, 18.388], [0.183, 5.178, 15.51], [0.714, 4.314, 22.994], [9.672, 3.81, 17.794], [4.215, 4.315, 22.994], [0.715, 9.564, 22.995], [9.467, 1.905, 20.985], [4.197, 0.624, 19.378], [0.12, 7.412, 13.798], [7.715, 9.562, 22.994], [6.358, 9.352, 16.664], [7.642, 4.398, 13.602], [6.09, 6.855, 18.83], [4.216, 9.563, 22.994], [0.778, 5.122, 17.523], [5.966, 9.88, 21.175], [5.964, 1.907, 20.985], [9.466, 9.88, 21.174], [2.064, 3.64, 18.016], [4.182, 4.264, 15.521], [9.342, 7.407, 15.349], [2.465, 8.413, 22.565], [4.212, 7.123, 22.932], [0.508, 6.082, 19.27], [9.466, 3.163, 22.567], [9.4, 6.476, 17.17], [4.216, 5.748, 21.464], [7.718, 4.314, 22.995], [7.718, 7.121, 22.935], [4.217, 1.873, 22.942], [9.301, 7.456, 18.946], [2.465, 4.632, 21.176], [2.312, 0.603, 17.19], [6.193, 0.775, 17.059], [9.466, 4.627, 21.172], [5.966, 3.163, 22.568], [9.466, 8.412, 22.566], [7.752, 0.77, 19.399], [0.716, 7.121, 22.939], [4.217, 0.501, 21.469], [2.46, 7.159, 20.981], [4.331, 5.904, 19.302], [0.716, 1.872, 22.94], [9.412, 1.08, 17.102], [7.874, 4.585, 16.943], [3.984, 4.725, 17.379], [2.467, 1.91, 20.987], [5.097, 8.117, 17.61], [9.203, 2.099, 18.817], [2.466, 3.165, 22.569], [0.646, 1.118, 19.204], [2.503, 6.086, 17.106], [2.607, 1.831, 18.771], [5.967, 4.63, 21.177], [5.966, 7.156, 20.983], [5.98, 1.691, 18.796], [7.838, 5.907, 19.35], [7.358, 3.129, 18.36], [4.422, 2.857, 18.147], [7.717, 0.498, 21.467], [0.715, 5.75, 21.465], [0.168, 8.857, 18.456], [5.156, 9.567, 15.176], [7.716, 1.871, 22.937], [0.717, 0.5, 21.468], [7.878, 8.74, 15.462], [7.718, 5.747, 21.465], [9.469, 7.156, 20.983], [5.966, 8.413, 22.565], [2.467, 9.884, 21.178], [10.139, 4.195, 11.738], [3.077, 4.287, 13.897], [7.963, 5.92, 14.977], [7.406, 3.405, 15.439], [6.764, 2.878, 12.488], [8.564, 1.032, 14.627], [1.644, 2.002, 13.129], [5.026, 7.049, 14.447], [4.158, 1.61, 15.227], [0.495, 9.368, 13.663], [6.059, 5.475, 17.296], [1.476, 2.971, 14.67], [2.754, 8.143, 18.677], [9.499, 3.469, 13.762]]}, "structure_after_r2SCAN": {"cell_angstrom": [10.5, 10.5, 28.0], "elements": "Si O Si O O O O O O Si O O O O Si Si O Si O Si O O O O Si O Si Si O O Si O O Si Si Si O O O Si O Si O O O Si Si Si Si O O O O O O O O O O O Si Si O O Si O O Si O O O O Hf O O O O O O O O O O O Hf Hf Hf O Hf O O O O O Hf Hf O O Hf O Hf O O O Hf O O O O Hf Hf O O Hf O O O O Hf Hf O O Hf Hf O O Hf O O Hf O O O Hf Hf O O O Hf O Hf O Hf O Li Li O O O Ba Li Ba Ba Li O O Ba O", "tags": "11101010110010101110000110000110000010011010110111100110111000100001110011112122211211121222111221212222121122212221211121121112211112211221222211111111111111", "positions_angstrom": [[5.322, 10.496, 10.762], [-0.006, 0.769, 9.985], [1.193, 6.714, 13.044], [9.895, 1.526, 5.933], [8.678, 1.777, 11.47], [2.95, 8.216, 5.211], [0.722, 5.13, 12.864], [3.954, 6.67, 8.636], [6.258, 1.252, 10.276], [9.888, 0.692, 11.49], [7.539, 0.433, 5.165], [5.524, 9.154, 5.136], [1.315, 7.396, 11.579], [8.316, 4.594, 7.577], [7.726, 9.263, 11.214], [4.426, 3.384, 8.459], [3.232, 2.842, 12.533], [7.21, 4.534, 8.761], [1.957, 2.361, 10.258], [0.412, 2.685, 6.476], [1.203, 8.597, 7.122], [1.874, 0.763, 8.1], [1.94, 2.366, 6.06], [7.082, 5.901, 9.624], [7.326, 6.152, 11.215], [10.326, 4.081, 5.911], [7.068, 9.426, 5.606], [8.041, 10.284, 8.206], [0.317, 2.795, 8.105], [5.014, 9.178, 9.827], [0.229, 4.256, 14.23], [9.375, 7.399, 7.156], [2.1, 6.208, 6.705], [9.219, 7.242, 5.539], [4.06, 9.236, 5.866], [2.875, 1.327, 6.91], [0.387, 0.843, 12.704], [3.12, 4.274, 8.13], [8.546, 5.795, 5.214], [7.214, 2.359, 11.01], [6.344, 9.85, 11.898], [1.636, 7.568, 5.932], [7.716, 7.703, 11.344], [5.764, 4.244, 8.106], [7.594, 3.392, 9.832], [3.405, 2.292, 11.063], [8.265, 1.59, 6.042], [3.99, 8.315, 8.877], [1.363, 7.524, 10.022], [4.413, 3.098, 10.056], [7.775, 9.812, 9.698], [0.289, 7.352, 5.006], [3.415, 0.221, 5.867], [8.538, 5.265, 11.793], [2.548, 8.549, 9.585], [9.588, 9.929, 7.87], [6.186, 5.796, 12.322], [3.924, 0.705, 11.152], [9.08, 9.808, 11.914], [7.849, 1.303, 7.62], [10.303, 8.498, 7.92], [2.657, 5.803, 8.18], [1.533, 6.064, 9.312], [7.112, 9.356, 7.238], [8.732, 4.411, 6.033], [4.313, 8.902, 7.417], [8.168, 8.371, 5.005], [1.014, 1.689, 9.123], [2.614, 6.662, 13.711], [10.466, 8.112, 9.47], [4.19, 2.051, 7.556], [7.878, 3.098, 5.54], [0.192, 10.706, 16.986], [-0.266, 9.624, 15.401], [7.335, 8.692, 18.107], [-0.051, 5.375, 15.352], [0.466, 4.724, 22.748], [9.434, 4.185, 17.653], [3.968, 4.725, 22.748], [0.467, 9.974, 22.749], [9.219, 2.315, 20.739], [3.96, 0.992, 19.137], [-0.002, 7.619, 13.68], [7.468, 9.972, 22.748], [6.112, 9.653, 16.412], [7.483, 4.548, 13.49], [5.853, 7.22, 18.587], [3.969, 9.973, 22.748], [0.562, 5.466, 17.336], [5.718, 10.29, 20.929], [5.716, 2.317, 20.739], [9.219, 10.29, 20.928], [1.847, 4.005, 17.838], [4.042, 4.634, 15.327], [9.101, 7.693, 15.124], [2.217, 8.823, 22.319], [3.964, 7.533, 22.686], [0.276, 6.484, 19.045], [9.219, 3.573, 22.321], [9.21, 6.837, 16.939], [3.968, 6.158, 21.218], [7.47, 4.724, 22.749], [7.47, 7.531, 22.689], [3.969, 2.283, 22.696], [9.073, 7.834, 18.707], [2.218, 5.042, 20.93], [2.076, 0.93, 16.961], [5.989, 1.077, 16.824], [9.219, 5.037, 20.926], [5.718, 3.573, 22.322], [9.219, 8.822, 22.32], [7.509, 1.126, 19.158], [0.468, 7.531, 22.693], [3.969, 0.911, 21.223], [2.212, 7.569, 20.735], [4.094, 6.273, 19.056], [0.469, 2.282, 22.694], [9.187, 1.451, 16.856], [7.654, 4.921, 16.769], [3.757, 5.075, 17.169], [2.22, 2.32, 20.741], [4.836, 8.448, 17.353], [8.964, 2.448, 18.585], [2.218, 3.575, 22.323], [0.401, 1.476, 18.96], [2.265, 6.425, 16.877], [2.37, 2.176, 18.526], [5.719, 5.04, 20.931], [5.719, 7.566, 20.737], [5.743, 2.028, 18.546], [7.604, 6.284, 19.102], [7.105, 3.478, 18.149], [4.181, 3.16, 17.827], [7.469, 0.908, 21.221], [0.468, 6.16, 21.219], [-0.076, 9.246, 18.256], [4.94, 9.872, 14.916], [7.468, 2.281, 22.691], [0.47, 0.91, 21.222], [7.598, 8.972, 15.177], [7.47, 6.157, 21.219], [9.221, 7.566, 20.737], [5.718, 8.823, 22.319], [2.219, 10.294, 20.932], [10.001, 4.277, 11.677], [2.899, 4.576, 13.791], [7.768, 6.147, 14.775], [7.194, 3.652, 15.313], [6.676, 2.912, 12.431], [8.257, 1.213, 14.438], [1.552, 2.185, 13.083], [4.919, 7.255, 14.277], [4.031, 1.934, 15.074], [0.366, 9.569, 13.587], [5.843, 5.835, 17.071], [1.358, 3.204, 14.579], [2.499, 8.491, 18.414], [9.345, 3.602, 13.652]]}, "run_times": ["melt and quench of 2 cells with the learned potential PET-MAD, 64 runs (158 atoms): 1,966 to 4,964 s each on 4 vCPUs (AMD EPYC, Intel Xeon).", "r²SCAN relaxation, 126 runs (158 atoms): 101 to 1,729 s each on 16 vCPUs (AMD EPYC, Intel Xeon).", "HSE06 single point, 4 runs (158 atoms): 410 to 620 s each on 16 vCPUs (AMD EPYC)."]}